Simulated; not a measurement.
{"formula": "Hf2TiPd", "space_group": "P4/mmm", "property": "optical response and colour of a metal", "method": {"name": "r²SCAN", "program": "dft", "known_error": "In our tests on 21 metals, its reflectance near 633 nm missed the measured one by 4 percentage points in the median, but by 19 to 28 in copper, TiN and AuAl₂, and in an earlier test by 38 in VN."}, "notes": ["The spectrum is that of independent particles, without local fields or spin–orbit coupling. The free electrons' damping isn't calculated, but taken as 0.1 eV. The transitions between bands are smeared by 0.1 eV, and their lifetimes, which would smooth peaks and dips, are left out.", "A reflectance is a flat surface's at normal incidence, and the colour is that of its mirror reflection in daylight. They and ε are means over polarisations. The film is free-standing and has that mean ε, and the sunlight is AM1.5G. The sphere is far smaller than the wavelength, and a value for a range is a mean over photon energy.", "These are the figures of the magnetic order that is given, and can change much with that order. The plasma energy and colour can be far off if the moments are false.", "The lowest plasmon is taken as the first energy at which ε₁ rises through zero with an ε₂ under 2, or under 5 if that zero is sharp. The strongest peak of energy loss can lie far higher. Over 8 eV ε₁ often grazes zero, so the plasmon can be many eV wide, and another zero could have counted. Its energy hasn't been tested against measurement.", "The remaining notes are on the crystal's structure and ground state.", "r²SCAN can give a metal moments that are too large, or that the real one lacks, and can choose the wrong order."], "values": {"unscreened_plasma_energy_of_free_electrons_eV": 3.18, "polarisation_of_plasmon_and_onset": "none, as they are those of the mean ε", "lowest_plasmon_eV": 12.69, "interband_onset_eV": null, "reflectance_percent": {"450 nm": 44, "550 nm": 56, "633 nm": 64, "650 nm": 64}, "permittivity_at_633_nm": {"ε1": -9.9, "ε2": 21}, "interband_ε2": {"0.5 eV": 77, "0.75 eV": 49, "1 eV": 33, "1.25 eV": 35, "1.5 eV": 31, "2 eV": 19, "3 eV": 9.9, "5 eV": 10}, "plasmonic_quality_−ε1/ε2_at_633_nm": 0.48, "colour_CIELAB": {"L*": 80, "a*": 0, "b*": 12, "C*": 12}, "sunlight_absorbed_by_an_opaque_piece_percent": 41, "daylight_through_a_10_nm_film_percent": 28, "width_of_hyperbolic_range_eV": 0.0, "absorption_of_a_small_sphere_in_water_um2_per_um3": {"400 to 700 nm": 19, "700 to 1350 nm": 4.4}, "mean_interband_ε2_from_800_to_2500_nm": 42}, "structure": {"cell": {"a": 3.356, "c": 6.698}, "sites": [["Hf", "2g", 0, 0, 0.2552], ["Ti", "1c", 0.5, 0.5, 0], ["Pd", "1d", 0.5, 0.5, 0.5]], "relaxed_in": "r²SCAN", "starting_structure": "a calculated one from the Alexandria database"}, "ground_state": {"method": "r²SCAN", "program": "dft", "energy_above_hull_meV_per_atom": 41, "magnetic_order": "antiferromagnetic"}, "notes_on_the_results": {"notes": ["The mean ε₁ first rises through zero at 0.99 eV, but with an ε₂ of 34 that is too damped to count as a plasmon. The lowest zero that is sharp, or has little loss, is the plasmon at 12.69 eV.", "Up to 8 eV, the mean ε₂ of the transitions between bands has a local peak of 13 at 4.1 eV. It is already over 1 at 0.3 eV, the lowest energy that is looked at, so no onset is given. A clear window, in which it stays under 1 just above the plasmon, is looked for only where the plasmon lies under 5 eV.", "At 633 nm, by axis, ε is −12 + 23i across c and −4.8 + 16i along c. Depending on the polarisation, it reflects 68% across c and 57% along c, a contrast of 11 points.", "The absorption of a small sphere of it in water has no strong, clear peak between 0.5 and 5 eV, but rises to 53 μm² per μm³ by 5 eV. The sphere's plasmon needs ε₁ near −3.5 and a small ε₂.", "From 1.12 eV to 1.51 eV, ε₁ is negative for one polarisation and positive for another, and that is the widest of several such stretches. But to count as hyperbolic it has to be larger in size than ε₂ in both, and no such range is 0.05 eV wide. Within that stretch it comes nearest at 1.24 eV, where ε is −3.5 + 36i across c and 6.0 + 36i along c."]}, "run_times": {"this_property": ["r²SCAN single point with independent-particle optics (8 atoms, 1,400 k-points, 700-point k-mesh for the optics, 168 bands, k·p interpolation between the k-points, spin-polarised): 1.8 min on 16 vCPUs (AMD EPYC)."]}}